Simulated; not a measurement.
{"formula": "PbC4NH5S2", "space_group": "P-1", "property": "band gap", "method": {"name": "HSE06, without phonons or spin–orbit coupling, but for the values that name the coupling", "program": "dft", "known_error": "In our tests on 56 compounds of Tl, Pb or Bi, HSE06 without spin–orbit coupling missed the measured gap by 0.5 eV on average, and was usually too wide."}, "notes": ["HSE06's band edges were sought on its k-mesh, at points where the ground state's bands lie at or near their edges, and where its own levels pointed to a narrower gap. So a place that symmetry doesn't fix is usually taken from those bands, and is only rough.", "The change that spin–orbit coupling makes to the gap is from HSE06 made self-consistent with it.", "In our tests on 16 gaps under 4 eV, HSE06 with the coupling was 0.2 eV narrower than measured on average, and it can be 1 eV narrower in an ionic crystal.", "Coordinates of k are in the reciprocal axes of the conventional cell."], "caution": "The crystal's structure or ground state is in some doubt; see the notes after the results.", "values": {"band_gap_eV": 2.93, "gap_type": "indirect", "valence_top_at": "near k = (0.33, 0.19, −0.3)", "conduction_bottom_at": "Γ", "least_direct_gap_eV": 3.15, "least_direct_gap_at": "near k = (0.29, 0.2, 0.6)", "band_gap_with_spin_orbit_eV": 2.65, "least_direct_gap_with_spin_orbit_eV": 2.8}, "structure": {"cell": {"a": 7.124, "b": 7.154, "c": 8.421, "alpha": 85.14, "beta": 65.92, "gamma": 61.74}, "sites": [["N", "2i", 0.1022, -0.1463, 0.2782], ["H", "2i", -0.0009, -0.0292, 0.2272], ["H", "2i", 0.0979, 0.7627, 0.5215], ["H", "2i", 0.1808, 0.0696, 0.4775], ["H", "2i", 0.2617, 0.8484, 0.2251], ["H", "2i", 0.4815, 0.1805, 0.4403], ["Pb", "2i", 0.1791, 0.4907, 0.1357], ["C", "2i", 0.0004, 0.0974, 0.5303], ["C", "2i", 0.4073, 0.4009, 0.6423], ["C", "2i", 0.4182, 0.5849, 0.6752], ["C", "2i", 0.4871, 0.3228, 0.4675], ["S", "2i", 0.3089, 0.2586, 0.8086], ["S", "2i", 0.313, 0.7141, 0.8857]], "relaxed_in": "r²SCAN", "starting_structure": "a measured one from the Crystallography Open Database"}, "ground_state": {"method": "r²SCAN", "program": "dft", "energy_above_hull_meV_per_atom": 148, "band_gap_eV": 2.4, "band_gap_with_spin_orbit_eV": 2.15, "magnetic_order": "none"}, "notes_on_the_results": {"notes": ["The remaining notes are on the crystal's structure and ground state.", "The crystal's relaxation moved far from the starting structure.", "Its cell's c ends 7% longer than in the measured structure from which it began, which is beyond the usual error."]}, "run_times": {"this_property": ["HSE06 single point with band energies (26 atoms, 40 k-points, bands at 6 k-points): 49 s on 32 vCPUs (AMD EPYC).", "HSE06 single point with band energies (26 atoms, 12 k-points, bands at 2 k-points): 20 s on 16 vCPUs (AMD EPYC).", "HSE06+SOC single point with band energies (26 atoms, 12 k-points, bands at 2 k-points): 1.9 min on 16 vCPUs (AMD EPYC).", "Together these used 61 vCPU-minutes."]}}